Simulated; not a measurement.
{"material": "amorphous SiO₂/largely crystalline HfO₂ with an oxide layer of 50% Ga and 50% Zr", "family": "dipole layers between amorphous silica and largely crystalline hafnia", "design": {"dopant": "Zr", "codopant": "Ga", "share": 50}, "added_cations_1e14_per_cm2": {"Ga": 3.63, "Zr": 3.63}, "method": "Learned potentials made this structure. NEP89 quenched the two films, and PET-MAD relaxed them, and then, with every mass set to 25 u, melted the middle of the stack at 5000 K, held it at 3200 K for 4.5 ps, cooled it to 1400 K in 9 ps and then to 100 K, and relaxed it. r²SCAN at 500 eV (PAW, Γ point, dipole correction) then relaxed it for up to 12 steps, towards 0.12 eV/Å. Atoms tagged 0 stayed where the potentials put them, and those tagged 2 moved as one body. The undoped stacks' and crystalline oxides' values were calculated beforehand in the DFT code, with the same PAW files. A threshold shift is the vacuum step of a blank, which is the same stack with a layer of HfO₂, less this stack's.", "check_against_measurements": "This method missed its check: for six elements, differences between mean shifts were 0.32 V off, where 0.25 was allowed and predicting no change gives 0.44. That supports a large change's direction, and not its size. The other quantities are unchecked. No measured shift was compared for Ga. No measured shift was compared for Zr.", "limits": "There is no silicon channel, gate metal or fixed charge, and the layer was put at the interface by hand. The potentials have no explicit long-range electrostatics. PET-MAD's energies favour large dipoles more than r²SCAN's do, so it probably exaggerates differences between layers. The slab's free faces can set its gap. The melt's height is fixed by an assumed volume for each oxide, which the added thickness mostly repeats.", "note": "This is one small glass. Its step scatters from glass to glass by 0.6 to 1.2 V, depending on the layer, so only the mean of many is a prediction. A state's shares are as the DFT code divides it among the atoms, and another division would give other shares.", "zero_of_the_shifts": "The blank only adds HfO₂ to HfO₂, which should shift nothing, yet its vacuum step lies 0.26 ± 0.05 V from that of the stack with no layer, for an unknown cause. So the zero of these shifts is unsure by about that much, and those from the blank were mostly more negative than the measured ones.", "threshold_shift_of_all_cells_V": {"mean": 0.006, "standard_error": 0.062, "cells": 125, "mean_from_the_stack_with_no_layer": 0.278}, "left_out_of_the_mean_because": "the gap was under 0.2 eV", "r2SCAN": {"vacuum_step_hafnia_less_silica_eV": -4.372, "slab_gap_eV": 0.023, "highest_filled_state_shares": {"O": 0.96, "Si": 0.04, "Hf": 0.0, "Ga": 0.0, "Zr": 0.0}, "lowest_empty_state_shares": {"O": 0.41, "Si": 0.0, "Hf": 0.58, "Ga": 0.0, "Zr": 0.0}, "threshold_shift_V": 3.421, "largest_force_left_eV_per_angstrom": 0.095, "dopants": {"Ga": {"effective_coordination_number": 4.47, "oxygen_bond_angstrom": 1.913, "share_of_its_oxygens_on_Si": 0.28, "share_of_its_oxygens_on_Hf": 0.67}, "Zr": {"effective_coordination_number": 5.06, "oxygen_bond_angstrom": 2.077, "share_of_its_oxygens_on_Si": 0.5, "share_of_its_oxygens_on_Hf": 0.5}}, "Si_O_Si_bridges": 40, "oxygens_on_one_Si": 16, "O_O_bonds": 0}, "structure_from_the_learned_potentials": {"cell_angstrom": [10.5, 10.5, 29.0], "elements": "O O O O Si O O Si O O O Si O O Si O O Si O O O O O O O O O O Si O Si O Si O O Si O Si O O O O Si O Si O O Si O O Si Si Si O O Si O O O O O Si Si O Si Si O Si Si Si O O O O O O O O O O Hf Hf Hf Hf Hf O Hf O O Hf Hf O O O O O O O O Hf O O O Hf Hf O Hf O O Hf Hf O Hf O O Hf O O O O O O Hf O O Hf Hf Hf O O Hf Hf Hf O Hf O O O O O O O O O O Ga O O Ga Ga O Zr Zr Ga O O O O O Zr O Zr O O O O", "tags": "0100001010110000100011001011011001110111011010101010100011111110001101102121212122212111221212222211221212211112222121111221121121112222111112211111111111111111111111", "positions_angstrom": [[1.927, 1.31, 7.738], [8.393, 4.857, 10.671], [3.949, 4.829, 5.967], [0.362, 1.265, 5.617], [1.901, 1.433, 6.105], [4.692, 8.739, 5.483], [7.478, 4.914, 13.152], [2.369, 4.428, 6.097], [7.288, 2.805, 17.609], [0.579, 6.617, 7.54], [3.914, 6.081, 11.477], [5.479, 8.31, 13.746], [9.398, 4.539, 7.318], [5.057, 4.369, 8.167], [8.849, 8.543, 6.162], [2.846, 0.21, 5.59], [9.641, 6.879, 11.726], [0.757, 1.27, 8.854], [10.086, 7.746, 5.441], [2.122, 8.178, 5.962], [2.169, 10.045, 12.661], [8.843, 1.772, 15.549], [7.41, 8.107, 5.53], [7.438, 3.297, 8.543], [5.152, 2.154, 9.285], [5.612, 6.641, 6.776], [4.823, 7.812, 9.574], [2.422, 5.313, 13.574], [5.364, 5.053, 6.736], [1.013, 1.803, 12.132], [4.664, 2.285, 13.146], [6.166, 9.104, 7.601], [8.04, 3.655, 7.066], [4.52, 3.901, 12.964], [0.207, 5.316, 9.67], [7.358, 1.176, 12.614], [9.86, 1.13, 8.05], [1.085, 0.216, 11.664], [4.363, 1.503, 11.738], [0.626, 2.686, 9.728], [2.357, 2.89, 5.543], [10.151, 9.98, 11.786], [7.06, 5.072, 11.525], [6.804, 4.389, 6.255], [1.034, 3.142, 11.232], [1.598, 4.3, 7.552], [6.882, 1.25, 11.065], [5.981, 8.136, 6.293], [6.203, 1.9, 13.544], [1.528, 5.65, 5.342], [5.364, 1.163, 10.516], [9.491, 1.085, 6.462], [5.972, 3.527, 9.186], [8.904, 10.156, 6.011], [3.611, 9.394, 7.789], [0.962, 7.053, 6.023], [7.117, 7.911, 13.879], [10.478, 4.23, 12.02], [6.49, 6.565, 11.284], [1.283, 0.236, 10.02], [6.043, 4.078, 10.729], [7.801, 1.461, 16.782], [5.004, 7.214, 11.055], [8.875, 8.168, 7.736], [4.966, 9.235, 8.68], [0.256, 5.11, 8.056], [5.003, 8.372, 12.204], [9.836, 5.465, 11.014], [3.306, 9.262, 6.189], [3.327, 4.827, 12.32], [5.1, 10.236, 9.892], [8.444, 2.309, 6.242], [2.557, 6.564, 23.596], [8.007, 5.527, 18.357], [2.553, 1.314, 23.599], [4.341, 3.158, 18.06], [6.054, 9.004, 23.655], [9.529, 2.965, 19.904], [4.302, 1.354, 21.645], [0.645, 8.152, 17.844], [9.555, 5.192, 22.124], [4.305, 2.607, 23.229], [0.806, 7.856, 23.226], [4.5, 1.753, 19.487], [7.804, 7.856, 23.226], [0.452, 5.368, 18.253], [0.911, 6.89, 19.469], [6.164, 3.009, 19.866], [7.804, 1.356, 21.644], [0.805, 2.606, 23.227], [0.579, 1.781, 19.52], [2.555, 9.004, 23.658], [2.117, 0.076, 15.844], [0.806, 4.078, 21.838], [0.801, 1.355, 21.643], [2.555, 3.755, 23.656], [9.554, 6.56, 23.597], [7.802, 6.606, 21.642], [4.419, 8.122, 17.525], [9.616, 9.491, 18.358], [6.053, 6.563, 23.596], [9.555, 3.752, 23.65], [1.08, 0.179, 18.298], [2.557, 10.442, 22.13], [7.602, 7.144, 19.535], [6.054, 1.314, 23.599], [6.055, 5.193, 22.126], [5.842, 8.253, 19.717], [9.563, 7.699, 19.778], [6.075, 4.431, 18.227], [2.61, 9.298, 17.52], [7.804, 9.329, 21.839], [6.055, 10.443, 22.129], [9.555, 9.0, 23.65], [6.055, 3.754, 23.653], [7.874, 1.916, 19.626], [4.303, 6.604, 21.64], [4.085, 0.062, 18.406], [6.011, 5.676, 19.932], [2.561, 8.159, 19.456], [2.514, 2.472, 19.749], [4.304, 4.077, 21.839], [4.304, 7.855, 23.226], [9.584, 0.206, 20.071], [0.989, 2.692, 17.646], [7.805, 2.607, 23.227], [0.178, 7.767, 15.718], [0.444, 1.181, 16.302], [4.305, 9.327, 21.84], [2.454, 5.442, 19.967], [2.49, 4.119, 18.278], [4.276, 7.052, 19.552], [9.556, 10.442, 22.127], [0.809, 9.329, 21.84], [2.555, 5.192, 22.126], [7.804, 4.079, 21.838], [6.231, 0.437, 19.838], [2.779, 4.769, 16.339], [8.962, 1.046, 17.937], [7.727, 8.797, 18.281], [8.647, 2.142, 12.79], [9.555, 1.31, 23.599], [0.804, 6.603, 21.642], [10.297, 8.423, 13.995], [2.454, 3.91, 11.295], [5.975, 9.727, 18.308], [2.333, 7.782, 16.025], [5.068, 6.866, 14.515], [1.594, 4.505, 14.958], [9.424, 5.397, 16.991], [5.962, 5.469, 16.412], [7.205, 6.099, 14.938], [3.972, 6.524, 16.202], [3.144, 10.496, 14.143], [10.015, 9.809, 16.36], [7.672, 10.165, 12.977], [3.603, 1.762, 14.218], [8.442, 4.479, 15.597], [4.164, 5.631, 18.15], [9.004, 8.659, 12.597], [6.641, 0.361, 16.876], [9.26, 3.395, 14.082], [4.656, 9.465, 14.509], [8.75, 7.017, 16.128], [0.287, 5.695, 15.509], [0.607, 2.892, 14.888]]}, "structure_after_r2SCAN": {"cell_angstrom": [10.5, 10.5, 29.0], "elements": "O O O O Si O O Si O O O Si O O Si O O Si O O O O O O O O O O Si O Si O Si O O Si O Si O O O O Si O Si O O Si O O Si Si Si O O Si O O O O O Si Si O Si Si O Si Si Si O O O O O O O O O O Hf Hf Hf Hf Hf O Hf O O Hf Hf O O O O O O O O Hf O O O Hf Hf O Hf O O Hf Hf O Hf O O Hf O O O O O O Hf O O Hf Hf Hf O O Hf Hf Hf O Hf O O O O O O O O O O Ga O O Ga Ga O Zr Zr Ga O O O O O Zr O Zr O O O O", "tags": "0100001010110000100011001011011001110111011010101010100011111110001101102121212122212111221212222211221212211112222121111221121121112222111112211111111111111111111111", "positions_angstrom": [[1.927, 1.31, 7.738], [8.365, 4.775, 10.56], [3.949, 4.829, 5.967], [0.362, 1.265, 5.617], [1.901, 1.433, 6.105], [4.692, 8.739, 5.483], [7.435, 4.836, 13.008], [2.369, 4.428, 6.097], [7.028, 2.62, 17.303], [0.579, 6.617, 7.54], [3.893, 6.049, 11.393], [5.423, 8.296, 13.612], [9.398, 4.539, 7.318], [5.057, 4.369, 8.167], [8.849, 8.543, 6.162], [2.846, 0.21, 5.59], [9.529, 6.827, 11.609], [0.757, 1.27, 8.854], [10.086, 7.746, 5.441], [2.122, 8.178, 5.962], [2.083, 9.97, 12.573], [8.639, 1.655, 15.261], [7.41, 8.107, 5.53], [7.438, 3.297, 8.543], [5.092, 2.105, 9.157], [5.612, 6.641, 6.776], [4.824, 7.769, 9.487], [2.506, 5.38, 13.598], [5.364, 5.053, 6.736], [0.959, 1.756, 12.11], [4.627, 2.283, 13.073], [6.166, 9.104, 7.601], [8.04, 3.655, 7.066], [4.508, 3.908, 12.951], [0.237, 5.283, 9.674], [7.281, 1.142, 12.452], [9.86, 1.13, 8.05], [1.009, 0.178, 11.599], [4.284, 1.553, 11.652], [0.62, 2.68, 9.724], [2.357, 2.89, 5.543], [10.046, 9.993, 11.691], [7.023, 5.01, 11.389], [6.804, 4.389, 6.255], [0.986, 3.106, 11.231], [1.598, 4.3, 7.552], [6.788, 1.26, 10.923], [5.981, 8.136, 6.293], [6.175, 1.893, 13.432], [1.528, 5.65, 5.342], [5.259, 1.159, 10.425], [9.491, 1.085, 6.462], [5.949, 3.465, 9.123], [8.904, 10.156, 6.011], [3.611, 9.394, 7.789], [0.962, 7.053, 6.023], [7.044, 7.859, 13.765], [10.408, 4.195, 12.003], [6.468, 6.512, 11.191], [1.267, 0.21, 9.987], [5.983, 3.998, 10.68], [7.558, 1.302, 16.443], [4.986, 7.175, 10.953], [8.875, 8.168, 7.736], [4.966, 9.235, 8.68], [0.256, 5.11, 8.056], [4.972, 8.354, 12.07], [9.782, 5.411, 10.943], [3.306, 9.262, 6.189], [3.331, 4.837, 12.289], [4.987, 10.19, 9.932], [8.444, 2.309, 6.242], [2.307, 6.387, 23.256], [7.76, 5.361, 18.091], [2.303, 1.138, 23.259], [4.101, 2.98, 17.75], [5.805, 8.827, 23.314], [9.28, 2.774, 19.589], [4.052, 1.177, 21.304], [0.432, 7.999, 17.524], [9.306, 5.016, 21.784], [4.056, 2.43, 22.888], [0.556, 7.679, 22.886], [4.261, 1.57, 19.164], [7.554, 7.68, 22.886], [0.217, 5.231, 17.928], [0.675, 6.75, 19.15], [5.917, 2.826, 19.553], [7.554, 1.18, 21.304], [0.556, 2.429, 22.887], [0.347, 1.594, 19.207], [2.306, 8.828, 23.318], [1.96, -0.036, 15.599], [0.557, 3.901, 21.498], [0.551, 1.178, 21.302], [2.306, 3.578, 23.316], [9.304, 6.384, 23.256], [7.553, 6.429, 21.301], [4.2, 7.939, 17.199], [9.37, 9.323, 18.0], [5.804, 6.386, 23.256], [9.306, 3.575, 23.309], [0.833, 0.014, 17.987], [2.308, 10.266, 21.789], [7.357, 6.99, 19.217], [5.805, 1.137, 23.259], [5.805, 5.016, 21.785], [5.6, 8.083, 19.404], [9.318, 7.537, 19.436], [5.815, 4.254, 17.9], [2.397, 9.128, 17.199], [7.555, 9.152, 21.498], [5.805, 10.266, 21.788], [9.306, 8.824, 23.31], [5.806, 3.578, 23.313], [7.63, 1.733, 19.283], [4.053, 6.427, 21.299], [3.864, -0.117, 18.08], [5.746, 5.504, 19.604], [2.329, 7.996, 19.147], [2.284, 2.308, 19.449], [4.055, 3.9, 21.499], [4.055, 7.678, 22.886], [9.334, 0.022, 19.734], [0.742, 2.538, 17.369], [7.556, 2.43, 22.887], [-0.01, 7.578, 15.415], [0.244, 1.03, 16.003], [4.055, 9.15, 21.5], [2.212, 5.285, 19.645], [2.259, 3.934, 17.989], [4.039, 6.886, 19.204], [9.307, 10.266, 21.786], [0.559, 9.152, 21.5], [2.306, 5.015, 21.786], [7.555, 3.902, 21.497], [5.995, 0.252, 19.505], [2.517, 4.558, 16.083], [8.703, 0.86, 17.609], [7.472, 8.636, 17.952], [8.591, 2.077, 12.572], [9.306, 1.134, 23.259], [0.554, 6.427, 21.302], [10.127, 8.326, 13.75], [2.391, 3.891, 11.374], [5.727, 9.548, 17.947], [2.124, 7.615, 15.722], [4.978, 6.829, 14.306], [1.398, 4.364, 14.663], [9.201, 5.234, 16.757], [5.71, 5.281, 16.11], [7.037, 6.011, 14.742], [3.722, 6.299, 15.824], [3.093, 10.47, 13.993], [9.821, 9.665, 16.036], [7.506, 10.114, 12.808], [3.578, 1.728, 14.146], [8.196, 4.339, 15.444], [3.906, 5.461, 17.812], [8.853, 8.629, 12.35], [6.402, 0.199, 16.54], [9.092, 3.354, 13.89], [4.588, 9.433, 14.382], [8.589, 6.888, 15.95], [0.022, 5.51, 15.092], [0.437, 2.756, 14.651]]}, "run_times": ["melt and quench of 2 cells with the learned potential PET-MAD, 64 runs (166 atoms): 2,154 to 4,766 s each on 4 vCPUs (AMD EPYC, Intel Xeon).", "r²SCAN relaxation, 128 runs (166 atoms): 99 to 749 s each on 16 vCPUs (AMD EPYC, Intel Xeon).", "HSE06 single point, 4 runs (166 atoms): 464 to 892 s each on 16 vCPUs (AMD EPYC, Intel Xeon)."]}